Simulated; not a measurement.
{"formula": "PuSb", "space_group": "P4/mmm", "property": "Bader charges", "method": {"name": "r²SCAN+rVV10, with Bader's analysis of the density", "program": "our DFT code", "known_error": "In our tests on over 100 crystals, our DFT code's and VASP's mean charges of an element differed by 0.01 e in the median, and by about 0.3 e at most, in perchlorates, where our DFT code's match a calculation with all the electrons."}, "notes": ["A Bader charge is not an oxidation state: in a salt it's usually smaller, and in an alloy it also counts how the atoms share the space.", "Our own script averages the atoms' charges, and gives any maximum of the density on a bond between two like atoms of a non-metal or metalloid to those atoms.", "Electrons between the atoms, as in an electride, count as an atom's unless the density has a maximum there.", "The values leave out spin–orbit coupling.", "The remaining notes are on the crystal's structure and ground state.", "A partly filled 5f shell has several states in r²SCAN, and a calculation can end in one that is up to 0.1 eV per atom above the lowest, with another gap and another ranking of the magnetic orders. In our tests, r²SCAN's volumes for metals with moments on plutonium ran from 6% too small to 10% too large. An order of the 5f electrons can distort a crystal far more here than it really does: in our tests it strained a cubic one by 3.5%.", "The ground state's moments on plutonium are the spins alone, without the orbital moments that spin–orbit coupling brings. The real moments on plutonium, and their order, may be quite different, and in many such metals they vanish.", "DFT can miss strong correlation in the 5f bands of plutonium, so the real states at the Fermi level may be quite different.", "r²SCAN+rVV10 can give a metal moments that are too large, or that the real one lacks, and can choose the wrong order."], "caution": "The crystal's structure or ground state is in some doubt; see the notes after the results.", "structure": {"cell": {"a": 4.089, "c": 3.206}, "sites": [["Pu", "1a", 0, 0, 0], ["Sb", "1d", 0.5, 0.5, 0.5]], "relaxed_in": "r²SCAN+rVV10", "starting_structure": "a calculated one from the Materials Project"}, "values": {"mean_charges_e": {"Pu": 1.05, "Sb": -1.05}, "mean_basin_volumes_Å3": {"Pu": 22.9, "Sb": 30.7}}, "ground_state": {"method": "r²SCAN+rVV10", "program": "our DFT code", "energy_above_hull_meV_per_atom": 39, "magnetic_order": "ferromagnetic", "kind_of_order_is_decided_in_this_method": false}, "notes_on_the_results": {"notes": ["The remaining notes are on the crystal's structure and ground state.", "The crystal's relaxation moved far from the starting structure.", "The crystal lies 39 meV per atom above another structure of this formula, a measured one (COD 1537951) in space group Fm-3m.", "The magnetic order is undecided, since an order that lay near or below parallel spins in rougher runs has no final run on this structure.", "Spin–orbit coupling takes the ground state's density of states at the Fermi level from 1.06 to 1.97 per eV per atom. So large a change may come from a sharp peak, and is then unreliable. The coupling's change in the states at the Fermi level is only rough, above all near a band's edge, since its tetrahedra aren't corrected for the bands' curvature."]}, "run_times": {"this_property": ["Our DFT code, r²SCAN+rVV10 single point with Bader charges (4 atoms, 1,980 k-points, spin-polarised): 8.7 min on 4 vCPUs (Intel Xeon)."]}}